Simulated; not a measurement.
{"formula": "Pd4AlGe", "space_group": "Pmc2_1", "property": "electric field gradients and quadrupole couplings", "method": {"name": "r²SCAN", "program": "our DFT code", "known_error": "In our tests on 74 crystals, 83 quadrupole couplings of various elements lay typically 10% from the measured ones, and within 25% four times in five, though small ones can be far off."}, "notes": ["The gradients are for atoms at rest. Vzz is the tensor's principal value of largest size. A coupling is the size of eQVzz/h, for the isotope's tabulated quadrupole moment Q (Stone, IAEA, INDC(NDS)-0833, 2021). A site's number counts its element's sites in the structure's order."], "caution": "Some of these results are doubtful; see the notes after them.", "values": {"sites": {"Pd1": {"Vzz_1e21_V_per_m2": 4.12, "asymmetry": 0.51, "isotope": "105Pd", "quadrupole_coupling_size_MHz": 65.8, "highest_NQR_line_MHz": 18.8}, "Pd2": {"Vzz_1e21_V_per_m2": 1.31, "asymmetry": 0.36, "isotope": "105Pd", "quadrupole_coupling_size_MHz": 20.9, "highest_NQR_line_MHz": 6.12}, "Pd3": {"Vzz_1e21_V_per_m2": 3.42, "asymmetry": 0.43, "isotope": "105Pd", "quadrupole_coupling_size_MHz": 54.5, "highest_NQR_line_MHz": 15.8}, "Pd4": {"Vzz_1e21_V_per_m2": -3.29, "asymmetry": 0.76, "isotope": "105Pd", "quadrupole_coupling_size_MHz": 52.4, "highest_NQR_line_MHz": 14.4}, "Al": {"Vzz_1e21_V_per_m2": 1.34, "asymmetry": 0.56, "Vzz_axis": "at 73° to its shortest bond (to Pd)", "isotope": "27Al", "quadrupole_coupling_size_MHz": 4.75, "highest_NQR_line_MHz": 1.35}, "Ge": {"Vzz_1e21_V_per_m2": 5.92, "asymmetry": 0.09, "isotope": "73Ge", "quadrupole_coupling_size_MHz": 28.0, "highest_NQR_line_MHz": 4.67}}}, "structure": {"cell": {"a": 4.003, "b": 7.73, "c": 5.691}, "sites": [["Pd", "2a", 0, 0.0641, 0], ["Pd", "2a", 0, 0.3124, 0.3815], ["Pd", "2b", 0.5, 0.1854, 0.6936], ["Pd", "2b", 0.5, 0.4462, 0.0823], ["Al", "2a", 0, 0.3706, 0.8137], ["Ge", "2b", 0.5, 0.137, 0.2575]], "relaxed_in": "r²SCAN", "starting_structure": "a guess, made by putting other elements into another crystal's structure, and relaxing or resizing it with learned potentials"}, "ground_state": {"method": "r²SCAN", "program": "our DFT code", "energy_above_hull_meV_per_atom": 4, "magnetic_order": "none"}, "notes_on_the_results": {"notes": ["By Löwdin's projections, Al's p orbital along the axis of Vzz holds 0.68 electrons, and the two across it 0.75 each on average. These counts move charge from anions to cations, so they compare only between sites with like neighbours, and to about 0.03 electron. In our tests an imbalance of under 0.2 electron followed the gradient poorly.", "The gradient at Pd1, Pd2, Pd3 and Pd4 is what is left of large parts that cancel. In our repeats of gradients over 0.3 × 10²¹ V/m² that passed our other checks, our DFT code's and VASP's sizes differed by over a quarter at 3 of 36 sites of Pd and 12 of 55 of Pt.", "At Pd1, Pd2, Pd3, Pd4 and Ge, a coarser mesh of k-points may change the gradient by up to a quarter, or by 0.04 × 10²¹ V/m² where it is small."]}, "run_times": {"this_property": ["Our DFT code, r²SCAN single point with electric field gradients (12 atoms, 1,056 k-points): 29 s on 16 vCPUs (AMD EPYC).", "Our DFT code, r²SCAN single point with electric field gradients (12 atoms, 480 k-points): 41 s on 4 vCPUs (AMD EPYC).", "Our DFT code, r²SCAN single point (12 atoms, 480 k-points): 69 s on 4 vCPUs (AMD EPYC).", "Together these used 15 vCPU-minutes."]}}